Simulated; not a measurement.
{"formula": "Fr2KMn2F7", "space_group": "I4/mmm", "property": "orbital make-up of the electronic states", "method": {"name": "r²SCAN+U (U = 1.7 eV on Mn), with Löwdin's projections of the states", "program": "our DFT code", "known_error": "In our tests on eleven compounds of Cr to Ni, VASP's U, which acts on other orbitals than our DFT code's, gave the d states 1 to 9 points more of the valence edge, in one made the lowest empty state another band's, and moved the d states' centre up by up to 0.4 eV and the anion's p down by up to 0.6 in the five where those were compared, while another choice of orbitals often changes a share by 10 to 60% of itself."}, "notes": ["Our DFT code projects the states on free atoms' orbitals, made orthogonal by Löwdin's method, and our own script averages over energy, so counts and shares are approximate.", "A shell's centre is the mean energy of the middle 80% of its filled states, over all its element's atoms, and its marks are the means around their 10% and 90% points. Its count includes its share of the bonds, so a formally empty shell has one too.", "What a shell has below the lowest energy that is counted, as in the 2s bands of N, O and F, is left out, so its count can be short.", "Energies are from the valence-band top, and states are counted down to −12 eV, or −17 for K 3p. A shell may have gaps between its marks, so its centre is a mean and needn't be a level. Weight in a distant band can pull a mark far out, and the centre too.", "The U lowers the filled states of the shell that it acts on and raises the empty ones, so these figures depend on its size.", "The shares of the highest filled and the lowest empty state are means over any states that are degenerate with them. Those within 0.3 eV can differ, since a flatter band nearby can outweigh that state.", "The values leave out spin–orbit coupling.", "The remaining notes are on the crystal's structure and ground state.", "Nearly all the compounds of Fr from which the hull is built are copies of like elements' compounds, so a missing competing phase is likelier than usual.", "In our tests on five chlorides and bromides, the gap in r²SCAN with a U was up to 1.5 eV too narrow. We have tested no fluoride, whose gap may be several eV too narrow.", "r²SCAN+U can choose the wrong magnetic order, or give one to a crystal that really has none."], "caution": "Some of these results are doubtful; see the notes after them.", "structure": {"cell": {"a": 4.305, "c": 23.544}, "sites": [["Fr", "4e", 0, 0, 0.1839], ["K", "2a", 0, 0, 0], ["Mn", "4e", 0, 0, 0.4119], ["F", "2b", 0, 0, 0.5], ["F", "4e", 0, 0, 0.3226], ["F", "8g", 0, 0.5, 0.0857]], "relaxed_in": "r²SCAN+U (U = 1.7 eV on Mn)", "starting_structure": "a guess, made by putting other elements into another crystal's structure, with its cell estimated from like compounds, by learned potentials and a fit to DFT's volumes"}, "values": {"filled_shells": {"K 3p": {"electrons_per_atom": 6.0, "centre_eV": -12.39, "lower_mark_eV": -12.4, "upper_mark_eV": -12.3}, "Mn 3d": {"electrons_per_atom": 5.1, "centre_eV": -1.68, "lower_mark_eV": -4.8, "upper_mark_eV": -0.1}, "F 2p": {"electrons_per_atom": 5.8, "centre_eV": -3.79, "lower_mark_eV": -5.3, "upper_mark_eV": -2.6}}, "shares_within_0.3_eV_of_the_valence_band_top_percent": {"Mn 3d": 70, "F 2p": 27, "the rest": 3}, "shares_within_0.3_eV_of_the_conduction_band_bottom_percent": {"F 2p": 2, "the rest": 98}, "shares_of_the_highest_filled_state_percent": {"Mn 3d": 69, "F 2p": 28, "the rest": 3}, "shares_of_the_lowest_empty_state_percent": {"the rest": 99}}, "ground_state": {"method": "r²SCAN+U", "program": "our DFT code", "energy_above_hull_meV_per_atom": 4, "magnetic_order": "antiferromagnetic"}, "notes_on_the_results": {"notes": ["The highest energy at which K 3p holds most of the states is −12.33 eV, and the next band begins 4.90 eV above that.", "The rest of the states lies in shells that aren't named, such as most elements' outer s, or in no orbital, as between the atoms. At the conduction-band bottom it is so large that the named shells are a poor description. Most metals' empty p shells aren't projected on, so their neighbours' counts and shares take in part of that weight."]}, "run_times": {"this_property": ["Our DFT code, r²SCAN+U single point with density of states (24 atoms, 100 k-points, 900-point k-mesh for the density of states, spin-polarised): 2.0 min on 16 vCPUs (Intel Xeon)."]}}